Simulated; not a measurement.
{"formula": "Ru2TiGe", "space_group": "Fm-3m", "property": "lattice thermal conductivity", "of": {"temperature_K": 600}, "method": {"name": "the phonons' Boltzmann equation with three-phonon, four-phonon and isotope scattering but none by electrons, and wave-like tunnelling between branches, on forces from r²SCAN", "program": "The DFT code, phono3py 4.13 and FourPhonon 1.3, with our own scripts for the force constants", "known_error": "In our test of r²SCAN near 300 K on 44 crystals that are bonded in three dimensions, it lay typically 13% above single crystals' measured values and 50% above polycrystals', and one in ten was off by a factor of 2. None of those was a metal or a magnet, or held hydrogen."}, "notes": ["The crystal is taken as perfectly ordered, and any mixing of its elements on one kind of site, as in a solid solution, would usually lower the conductivity, and greatly if their masses differ widely.", "The conductivity is a mean over directions, for the perfect lattice as it is at 0 K, whether or not that survives to this temperature.", "The force constants were fitted to the forces in 72 randomly displaced supercells, without the long-range forces of Born charges, which need a gap.", "In r²SCAN the crystal has no gap, or one of under 0.1 eV. Heat that electrons carry, which is most of a good metal's, is left out, and so is their scattering of phonons. In our test, InAs, InSb and black phosphorus, whose calculated gaps are under 0.1 eV, came within 13% of their measured conductivities. Cu, TiC and θ-TaN came within 15% of the lattice's part in published calculations that have that scattering, but W was 4 times as high. Al was about 2 to 3.5 times as high as published even without it. TiN, HfN, TaC and NbC, which were checked for their high values, were 4 to 9 times as high as published lattice parts.", "The strongest bonds set the cubic forces' share, which says little of a loosely held atom.", "The carriers' medians are weighted by the heat that each mode carries, and that of the free path needn't be the product of the other two. These medians follow whichever modes still carry the heat, so more scattering can raise them.", "Branches are counted from the lowest at each wavevector.", "The phonons' mesh has 3,375 wavevectors, and a listed mode's share of the heat is that of all its equivalent wavevectors together. The modes nearest Γ also stand for the longer waves that the mesh misses, so their shares, and those of the lowest frequencies, depend on the mesh. The four-phonon rates are sampled at random, so the lifetime and share of a mode that is scattered mostly that way can be far off.", "Tunnelling between branches is in the conductivity, and is left out of the shares of the heat and of the medians.", "The grains' walls are taken to scatter every phonon.", "The heat capacity and the diffusivity too are the vibrations' alone.", "The supercells' electrons are smeared by 0.2 eV, which weakens any anomaly that comes from the Fermi surface.", "Wavevectors q are in the reciprocal axes of the conventional cell.", "The remaining notes are on the crystal's structure and ground state.", "In an intermetallic compound, boride, carbide or silicide of a transition metal, the gap in r²SCAN can be too wide as well as too narrow."], "structure": {"cell": {"a": 6.039}, "sites": [["Ru", "8c", 0.25, 0.25, 0.25], ["Ti", "4a", 0, 0, 0], ["Ge", "4b", 0.5, 0.5, 0.5]], "relaxed_in": "r²SCAN", "starting_structure": "a calculated one from the Materials Cloud three-dimensional crystals database, as copied in the data set Massive Atomic Diversity"}, "values": {"conductivity_W_per_m_K": 13, "isotopically_pure_conductivity_W_per_m_K": 14, "conductivity_in_100_nm_grains_W_per_m_K": 11, "frequency_below_which_heat_is_carried_in_100_nm_grains_cm-1": {"50%": 147, "90%": 226}, "percent_of_heat_by_the_lowest_three_branches_in_100_nm_grains": 63, "lattice_thermal_diffusivity_mm2_per_s": 4.4, "isochoric_heat_capacity_MJ_per_m3_K": 2.94, "heat_carriers": {"median_free_path_nm": 14, "median_speed_km_per_s": 2.7, "median_lifetime_ps": 5.4, "percent_of_heat_capacity_that_carries_half_the_heat": 7.2}, "frequency_below_which_heat_is_carried_cm-1": {"50%": 140, "90%": 219}, "percent_of_heat_by_frequency_cm-1": {"0 to 50": 11, "50 to 100": 15, "100 to 150": 30, "150 to 200": 27, "200 to 250": 11, "250 to 300": 2, "over 300": 3}, "percent_of_heat_by_branch": {"1": 18, "2": 23, "3": 26, "4": 7, "5": 6, "6": 5, "7 to 12": 15}, "modes_that_carry_the_most_heat": [{"branch": 3, "at": "q = (1/15, 1/15, 1/15)", "equivalent_wavevectors": 8, "frequency_cm-1": 41, "speed_km_per_s": 6.4, "lifetime_ps": 24, "percent_of_heat": 2.4}, {"branch": 3, "at": "q = (1/5, 1/15, 1/15)", "equivalent_wavevectors": 24, "frequency_cm-1": 78, "speed_km_per_s": 6.1, "lifetime_ps": 9.6, "percent_of_heat": 1.9}, {"branch": 3, "at": "q = (1/3, 1/5, 1/15)", "equivalent_wavevectors": 48, "frequency_cm-1": 132, "speed_km_per_s": 5.1, "lifetime_ps": 6.8, "percent_of_heat": 1.6}, {"branch": 3, "at": "q = (2/15, 0, 0)", "equivalent_wavevectors": 6, "frequency_cm-1": 48, "speed_km_per_s": 6.4, "lifetime_ps": 22, "percent_of_heat": 1.6}, {"branch": 1, "at": "q = (1/15, 1/15, 1/15)", "equivalent_wavevectors": 8, "frequency_cm-1": 23, "speed_km_per_s": 3.7, "lifetime_ps": 40, "percent_of_heat": 1.3}, {"branch": 2, "at": "q = (1/15, 1/15, 1/15)", "equivalent_wavevectors": 8, "frequency_cm-1": 23, "speed_km_per_s": 3.7, "lifetime_ps": 40, "percent_of_heat": 1.3}, {"branch": 3, "at": "q = (2/15, 2/15, 0)", "equivalent_wavevectors": 12, "frequency_cm-1": 67, "speed_km_per_s": 6.2, "lifetime_ps": 11, "percent_of_heat": 1.2}, {"branch": 3, "at": "q = (1/5, 1/5, 1/15)", "equivalent_wavevectors": 24, "frequency_cm-1": 101, "speed_km_per_s": 5.8, "lifetime_ps": 6.3, "percent_of_heat": 1.0}], "heat_capacity_weighted_anharmonic_linewidth_percent_of_frequency": 0.66, "cubic_forces_at_classical_thermal_displacements_percent_of_harmonic": 15, "four_phonon_percent_of_heat_carrying_phonons_scattering": 18, "tunnelling_percent_of_conductivity": 1}, "ground_state": {"method": "r²SCAN", "program": "dft", "energy_above_hull_meV_per_atom": 0, "magnetic_order": "none"}, "notes_on_the_results": {"notes": ["The conductivity would be 29% higher without four-phonon scattering, and 1% higher in the relaxation-time approximation.", "Our own correction for the longest sound waves, which phono3py's mesh samples poorly, gives 4% of the conductivity.", "By the fitted force constants, the lowest optical mode at Γ is 207 cm⁻¹, with 76% of its kinetic energy on Ge and 24% on Ru; and the lowest mode of the waves that double the cell, at X, is 153 cm⁻¹, moving the atoms mostly across the wavevector, with 100% of its kinetic energy on Ru.", "A separate calculation of its harmonic spectrum, by frozen waves, found no imaginary mode at its own wavevectors."]}, "run_times": {"this_property": ["Drawing of randomly displaced supercells: 1 s on 4 vCPUs (AMD EPYC).", "r²SCAN single point, 53 runs: from 20 s (16 atoms, 72 k-points) to 2.4 min (32 atoms, 48 k-points) on 4 vCPUs, summing to 58 min.", "r²SCAN single point, 20 runs: from 14 s (28 atoms, 48 k-points) to 56 s (32 atoms, 48 k-points) on 16 vCPUs, summing to 8.4 min.", "r²SCAN single point, 3 runs (32 atoms): from 4 s to 4 s (both of those: 96 k-points) on one H100 GPU, summing to 11 s.", "phono3py and FourPhonon, phonon Boltzmann transport with three-phonon scattering and randomly sampled four-phonon processes, after a fit of force constants to given forces (4 atoms, 3,375 three-phonon q-points): 2.1 min on 16 vCPUs (AMD EPYC).", "Together these used 6.7 vCPU-hours and 11 s of an H100."]}}